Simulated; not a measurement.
{"formula": "Na5AgAs2", "space_group": "P6_3/mmc", "property": "orbital make-up of the electronic states", "method": {"name": "r²SCAN+rVV10, with Löwdin's projections of the states", "program": "our DFT code", "known_error": "In our tests on 61 crystals, our DFT code and VASP agreed within 0.05 eV on a centre and 1 point on a share nine times in ten, but another choice of orbitals often changes a share by 10 to 60% of itself, and typically moves a centre by 0.1 eV, or by 0.3 for an early metal's d and 0.7 for a metal's p."}, "notes": ["Our DFT code projects the states on free atoms' orbitals, made orthogonal by Löwdin's method, and our own script averages over energy, so counts and shares are approximate.", "A shell's centre is the mean energy of the middle 80% of its filled states, over all its element's atoms, and its marks are the means around their 10% and 90% points. Its count includes its share of the bonds, so a formally empty shell has one too.", "Energies are from the valence-band top, and states are counted down to −12 eV, or −17 for As 4s and As 4p. A shell may have gaps between its marks, so its centre is a mean and needn't be a level. Weight in a distant band can pull a mark far out, and the centre too.", "The shares of the highest filled and the lowest empty state are means over any states that are degenerate with them. Those within 0.3 eV can differ, since a flatter band nearby can outweigh that state."], "caution": "Some of these results are doubtful; see the notes after them.", "values": {"filled_shells": {"Ag 4d": {"electrons_per_atom": 9.8, "centre_eV": -4.68, "lower_mark_eV": -4.9, "upper_mark_eV": -4.2}, "As 4s": {"electrons_per_atom": 1.7, "centre_eV": -9.79, "lower_mark_eV": -10.1, "upper_mark_eV": -7.7}, "As 4p": {"electrons_per_atom": 4.6, "centre_eV": -1.34, "lower_mark_eV": -3.2, "upper_mark_eV": -0.4}}, "shares_within_0.3_eV_of_the_valence_band_top_percent": {"As 4p": 91, "Ag 4d": 5, "the rest": 4}, "shares_within_0.3_eV_of_the_conduction_band_bottom_percent": {"As 4p": 13, "As 4s": 4, "Ag 4d": 1, "the rest": 82}, "shares_of_the_highest_filled_state_percent": {"As 4p": 93, "Ag 4d": 5, "the rest": 2}, "shares_of_the_lowest_empty_state_percent": {"As 4s": 30, "Ag 4d": 7, "As 4p": 7, "the rest": 56}}, "structure": {"cell": {"a": 5.061, "c": 17.833}, "sites": [["Na", "2c", "1/3", "2/3", 0.25], ["Na", "4e", 0, 0, 0.1353], ["Na", "4f", "1/3", "2/3", 0.0521], ["Ag", "2d", "1/3", "2/3", 0.75], ["As", "4f", "1/3", "2/3", 0.6121]], "relaxed_in": "r²SCAN+rVV10", "starting_structure": "a calculated one from the Alexandria database"}, "ground_state": {"method": "r²SCAN+rVV10", "program": "our DFT code", "energy_above_hull_meV_per_atom": 34, "magnetic_order": "none"}, "notes_on_the_results": {"notes": ["The rest of the states lies in shells that aren't named, such as most elements' outer s, or in no orbital, as between the atoms. At the conduction-band bottom it is so large that the named shells are a poor description. Most metals' empty p shells aren't projected on, so their neighbours' counts and shares take in part of that weight.", "The remaining notes are on the crystal's structure and ground state.", "At its size, the gap in r²SCAN+rVV10 is typically 20 to 40% too narrow, by our tests, and can be under half the real one."]}, "run_times": {"this_property": ["Our DFT code, r²SCAN+rVV10 single point with density of states (16 atoms, 147 k-points, 676-point k-mesh for the density of states): 13 s on 16 vCPUs (AMD EPYC)."]}}